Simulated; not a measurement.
{"formula": "CaRh2In", "space_group": "P4/mmm", "property": "Bader charges", "method": {"name": "r²SCAN, with Bader's analysis of the density", "program": "our DFT code", "known_error": "In our tests on over 100 crystals, our DFT code's and VASP's mean charges of an element differed by 0.01 e in the median, and by about 0.3 e at most, in perchlorates, where our DFT code's match a calculation with all the electrons."}, "notes": ["A Bader charge is not an oxidation state: in a salt it's usually smaller, and in an alloy it also counts how the atoms share the space.", "Our own script averages the atoms' charges, and gives any maximum of the density on a bond between two like atoms of a non-metal or metalloid to those atoms.", "Electrons between the atoms, as in an electride, count as an atom's unless the density has a maximum there."], "values": {"mean_charges_e": {"Ca": 1.26, "Rh": -0.84, "In": 0.43}, "mean_basin_volumes_Å3": {"Ca": 11.3, "Rh": 20.8, "In": 17.2}}, "structure": {"cell": {"a": 4.598, "c": 3.313}, "sites": [["Ca", "1a", 0, 0, 0], ["Rh", "2e", 0, 0.5, 0.5], ["In", "1c", 0.5, 0.5, 0]], "relaxed_in": "r²SCAN", "starting_structure": "a calculated one from the Alexandria database"}, "ground_state": {"method": "r²SCAN", "program": "our DFT code", "energy_above_hull_meV_per_atom": 53, "magnetic_order": "none"}, "run_times": {"this_property": ["Our DFT code, r²SCAN single point with Bader charges (4 atoms, 2,800 k-points): 18 s on 4 vCPUs (AMD EPYC)."]}}